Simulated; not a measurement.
{"formula": "Ta11Nb", "space_group": "Cmmm", "property": "relaxed structure and formation energy", "method": {"name": "r²SCAN", "program": "dft", "known_error": "On alloys and other crystals with few anions or none in our tests, it missed measured formation enthalpies by 0.05 eV per atom and volumes by 1.5% on average. Its competing phases and elements may have used one too. Put on one zero, their energies agreed within 0.13 meV per atom in nine of ten, but about one magnetic run in fifty ended in another state."}, "notes": ["A learned potential took the relaxation's first steps, and DFT finished it. No distortion of lower symmetry was looked for, except any that an order of spins or orbitals brings, so the crystal may be unstable against one.", "The values with spin–orbit coupling rest on a further run, with no atom moved. All the others leave it out.", "The hull is built from a list of measured and predicted phases of these elements, in the same method. Most of those were relaxed by a learned potential and then loosely by DFT, which in a few left the potential's cell as it was.", "In our tests the cohesive energies of 22 transition metals missed by 0.4 eV per atom on average, and a compound carries its elements' errors in proportion.", "The states at the Fermi level are averaged over about 0.1 eV.", "A label such as Ta1 counts that element's sites, in the structure's order.", "The formation energy is relative to bcc Ta and bcc Nb.", "Our list of phases has no other structure of this formula, so none was compared."], "structure": {"cell": {"a": 4.671, "b": 14.017, "c": 6.62}, "sites": [["Ta", "2a", 0, 0, 0], ["Ta", "4i", 0, 0.3336, 0], ["Ta", "4j", 0, 0.3312, 0.5], ["Ta", "4l", 0, 0.5, 0.2521], ["Ta", "8n", 0, 0.1659, 0.2497], ["Nb", "2d", 0, 0, 0.5]], "relaxed_in": "r²SCAN", "before_relaxation": {"source": "a guess, made by putting other elements into another crystal's structure, and relaxing or resizing it with learned potentials", "space_group": "Cmmm", "cell": {"a": 4.684, "b": 14.047, "c": 6.618}, "sites": [["Ta", "2a", 0, 0, 0], ["Ta", "4i", 0, 0.333, 0], ["Ta", "4j", 0, 0.3311, 0.5], ["Ta", "4l", 0, 0.5, 0.2511], ["Ta", "8n", 0, 0.166, 0.2497], ["Nb", "2d", 0, 0, 0.5]]}}, "values": {"formation_energy_eV_per_atom": -0.001, "energy_above_hull_meV_per_atom": 8, "cohesive_energy_eV_per_atom": 7.83, "band_gap_eV": 0.0, "states_at_fermi_level_per_eV_per_atom": 1.25, "unenhanced_sommerfeld_coefficient_mJ_per_K2_per_mol_of_atoms": 2.95, "density_g_per_cm3": 15.96, "volume_Å3_per_atom": 18.06, "magnetic_order": "none", "formation_energy_with_spin_orbit_eV_per_atom": -0.002, "band_gap_with_spin_orbit_eV": 0.0, "states_at_fermi_level_with_spin_orbit_per_eV_per_atom": 1.28, "dimensions_of_bonding": 3, "is_polar": false, "nearest_neighbours_Å": {"Ta–Nb": 2.85, "Ta–Ta": 2.85}, "neighbours": {"Ta1": "12 Ta (4 at 2.85, 4 at 2.87 and 4 at 3.30 Å) and 2 Nb at 3.31 Å", "Ta2": "14 Ta (8 at 2.86 to 2.87 and 6 at 3.30 to 3.31 Å)", "Ta3": "12 Ta (8 at 2.85 to 2.88 and 4 at 3.26 to 3.31 Å) and 2 Nb at 3.32 Å", "Ta4": "2 Nb at 2.85 Å and 12 Ta (6 at 2.87 to 2.88 and 6 at 3.28 to 3.34 Å)", "Ta5": "13 Ta (7 at 2.85 to 2.87 and 6 at 3.30 to 3.32 Å) and 1 Nb at 2.86 Å", "Nb": "14 Ta (8 at 2.85 to 2.86 and 6 at 3.31 to 3.32 Å)"}, "lowest_mixture_of_other_formulas": [{"formula": "Ta", "space_group": "P-42_1m", "share_of_atoms": 0.861, "formation_energy_eV_per_atom": -0.01, "lies_below_the_elements_reference": true, "structure_is_from": "the Materials Project"}, {"formula": "Ta2Nb3", "space_group": "C2/m", "share_of_atoms": 0.139, "formation_energy_eV_per_atom": -0.005, "structure_is_by_analogy": true}], "energy_above_that_mixture_meV_per_atom": 8}, "notes_on_the_results": {"notes": ["The relaxed crystal is itself among the listed phases, one built by analogy with a form of Ta₆NbRe₅.", "No lower state came from starting with parallel or opposed spins."]}, "run_times": {"relaxation_and_ground_state": ["The learned potential PET-MAD, first guess at the structure, which DFT may not use (12 atoms): 21 s on 4 vCPUs (AMD EPYC).", "r²SCAN single point, 21 runs (12 atoms): from 12 s (144 k-points, light settings) to 43 s (144 k-points, spin-polarised, light settings) on 4 vCPUs (AMD EPYC), summing to 8.6 min.", "r²SCAN single point, 3 runs (12 atoms): from 14 s (432 k-points) to 17 s (144 k-points, spin-polarised, light settings) on 16 vCPUs (AMD EPYC), summing to 47 s.", "r²SCAN relaxation, 2 runs (12 atoms): 8 s (200 k-points, 5 steps) and 23 s (432 k-points, 4 steps) on 16 vCPUs (AMD EPYC).", "r²SCAN single point with band energies (12 atoms, 192 k-points, bands at 188 k-points): 20 s on 16 vCPUs (Intel Xeon).", "r²SCAN single point with density of states (12 atoms, 72 k-points, 576-point k-mesh for the density of states): 10 s on 16 vCPUs (AMD EPYC).", "r²SCAN+SOC single point with density of states (12 atoms, 72 k-points, 576-point k-mesh for the density of states): 37 s on 16 vCPUs (AMD EPYC).", "Together these used 75 vCPU-minutes."]}}